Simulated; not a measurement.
{"formula": "TlTe", "space_group": "I4/mcm", "property": "plasma frequency and Fermi velocity", "method": {"name": "r²SCAN+rVV10", "program": "The DFT code and BoltzTraP2 26.3.1", "known_error": "In our tests on 28 metals, its plasma frequencies missed the measured ones by 13% in the median and were mostly too high, most of all in the magnets Fe and FeSn, at 1.7 and 2.6 times the measured."}, "notes": ["BoltzTraP2 interpolated the bands from 282 irreducible k-points. The sums over the Fermi surface are at 300 K, without spin–orbit coupling. The plasma frequency is Drude's, unscreened. All electrons are taken to have one mean free path λ, which isn't calculated. Correlations that make electrons heavier are left out."], "structure": {"cell": {"a": 13, "c": 6.171}, "sites": [["Tl", "16k", 0.0801, 0.2297, 0], ["Te", "4a", 0, 0, 0.25], ["Te", "4d", 0, 0.5, 0], ["Te", "8h", 0.1638, 0.6638, 0]], "relaxed_in": "r²SCAN+rVV10", "starting_structure": "a measured one from the Crystallography Open Database"}, "values": {"plasma_frequency_eV": 2.26, "rms_fermi_velocity_1e5_m_per_s": 4.76, "resistivity_times_mean_free_path_1e-16_ohm_m2": 54.2, "lowest_plasma_frequency_eV": 1.23, "highest_plasma_frequency_eV": 3.51, "resistivity_times_mean_free_path_along_best_axis_1e-16_ohm_m2": 26.2, "resistivity_times_mean_free_path_along_worst_axis_1e-16_ohm_m2": 116}, "ground_state": {"method": "r²SCAN+rVV10", "program": "dft", "energy_above_hull_meV_per_atom": 0, "magnetic_order": "none"}, "notes_on_the_results": {"notes": ["The plasma frequency is 1.23 eV in the ab plane and 3.51 along c, with a root mean square of 2.26. On their own k-mesh, these sums have 0.28 states per eV and atom at the Fermi level.", "The resistivity times λ is 116 × 10⁻¹⁶ Ω m² in the ab plane and 26.2 along c, with a harmonic mean of 54.2."]}, "run_times": {"this_property": ["r²SCAN+rVV10 single point with band energies, 7 runs (16 atoms, 81 k-points): from 10 s (bands at 26 k-points) to 55 s (bands at 320 k-points) on 16 vCPUs (AMD EPYC), summing to 3.9 min.", "BoltzTraP2, band interpolation and Boltzmann transport, 4 runs (16 atoms, 6 bands): from 3 s (48 irreducible k-points) to 4 s (282 irreducible k-points) on 4 vCPUs (AMD EPYC), summing to 14 s.", "Together these used 64 vCPU-minutes."]}}